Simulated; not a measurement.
{"fragment": "RuCp2", "formula": "RuC10H10", "abbreviations": {"Cp": "cyclopentadienyl, C5H5"}, "face": "RuAl(100)", "about": "Part of a network of reactions for the thermal atomic layer deposition of RuAl on itself. The slab was cut from the crystal at rev-vdW-DF2's lattice (a = 2.993 Å), and is 8.8 Å thick, with its lowest 57% of atoms held and Al outermost. In rev-vdW-DF2 it had the lowest surface energy of 8 endings of 5 low-index faces that aren't polar, each in its smallest cell, at chemical potentials midway between those of the film's equilibria with its two neighbouring solids. In rev-vdW-DF2's tests of this slab with Cl, CO and an adatom, a finer k-mesh than the energies' moved an energy of adsorption by up to 0.02 eV (0.9%), a wider cell (where the site was the same) by 0.02 eV (0.9%), and more held layers by 0.02 eV (1.2%), where the percentages are of those energies' mean size.", "method": "Plane-wave PAW DFT. rev-vdW-DF2 made the structures and vibrations, from starts that learned potentials proposed, and r²SCAN+rVV10, optB88-vdW and RPBE are single points on those structures. optB88-vdW is close kin to rev-vdW-DF2, so their agreement shows little, and RPBE has no dispersion, so it binds large fragments too weakly. A star marks what is adsorbed. Each fragment is alone in its cell on a clean face, where a film that grows is crowded and rough. Energies are electronic, with no zero-point energy unless they say so. The slab is Al72Ru54, with its lowest 72 atoms held, in a cell of 1.61 nm² by 30 Å, with a dipole correction. Its k-mesh is 2×2 shifted for structures and 3×3 for energies, which are extrapolated from a Gaussian smearing of 0.2 eV. Each energy had a search for lower electronic states. rev-vdW-DF2's also tested for a magnet, and the other methods have spin only where it found one. Free molecules and solids were relaxed in rev-vdW-DF2 too, in cells and meshes of their own, and each method has one cutoff for them and the slab. Atoms count as bonded within 1.22 times the sum of their covalent radii plus 0.1 Å, and hollows of different stacking aren't told apart. Wavenumbers are with the slab held still, so by the reduced mass the stretch of a bond to one of its atoms is too low, by up to about half where that atom is much the lighter.", "search": "The learned potential PET-MAD relaxed 112 starts, which were made by bringing the free molecule down onto the face, so a form that lies behind a barrier isn't among them. It then tried 96 changes to the lowest. Another learned potential relaxed 144 more starts. DFT relaxed 4 of the proposed structures. Its metal stayed off the slab. ", "known_errors": ["Against 9 binding energies of H, O and small molecules on Ru, Rh and Ir, derived from measurements, the mean absolute error was 0.33 eV (29% of the mean size) in rev-vdW-DF2, 0.49 (43%) in r²SCAN+rVV10, 0.33 (29%) in optB88-vdW and 0.29 (25%) in RPBE. In rev-vdW-DF2, all of them were too strong. RPBE's error is mostly that of NH₃ and two alkanes, which it binds too weakly or not at all. In rev-vdW-DF2, 7 differences between them of over 0.2 eV (0.61 on average) were 25% off, and 100% had the right sign. So rev-vdW-DF2 missed our pass mark (0.2 eV and 25%, with differences under 50% off and 85% right in sign). Trends between faces are barely tested. No measured case had a halogen, a precursor or a large ligand, or was on Mo or a compound.", "In all 26 whole reactions that were checked against tabulated enthalpies (of metal halides, carbonyls and RuO₄), all four methods put the way from the gaseous precursor to the film too far uphill, by a mean 1.6 to 1.9 eV a molecule (47% to 57% of the mean size). Their spread doesn't show this error, and how it's shared among the steps is unknown.", "A random 75 early fragments were searched again, about three times as hard and from another seed. In rev-vdW-DF2 that found a state over 0.1 eV lower (3% of a mean formation energy) in 6 of them, by at most 0.8 eV. The larger ones among them had had about 50 to 65 starts on PET-MAD, where later ones have 112."], "adsorption_energy_eV": {"reaction": "RuCp2(g) → RuCp2*", "rev-vdW-DF2": -0.54, "r²SCAN+rVV10": -0.59, "optB88-vdW": -0.62, "RPBE": 0.17, "range": "0.79 eV, 165% of their mean size (0.08 eV without RPBE)", "signs": "differ, but only by RPBE's"}, "formation_energy_eV": {"reaction": "Ru(solid) + 10 CH4(g) → RuCp2* + 15 H2(g)", "rev-vdW-DF2": 11.4, "r²SCAN+rVV10": 12.75, "optB88-vdW": 11.33, "RPBE": 13.14, "range": "1.81 eV, 15% of their mean size (1.42 eV without RPBE)", "signs": "agree"}, "desorption": {"about": "Whole, by detailed balance with an ideal gas, assuming that every collision sticks with no barrier, on 15 sites a nm². It may react sooner. The adsorbate's atoms vibrate harmonically on a rigid slab, with imaginary modes and those under 50 cm⁻¹ raised to that, which understates the entropy of what is loosely bound.", "°C": [200, 300, 400], "rev-vdW-DF2_zero_point_change_on_adsorbing_eV": 0.01, "free_energy_of_adsorption_at_10_Pa_eV": {"rev-vdW-DF2": [0.66, 0.9, 1.13], "r²SCAN+rVV10": [0.61, 0.85, 1.08], "optB88-vdW": [0.58, 0.81, 1.05]}, "log10_rate_constant_per_s": {"rev-vdW-DF2": [10.8, 11.6, 12.1], "r²SCAN+rVV10": [10.2, 11.1, 11.7], "optB88-vdW": [9.9, 10.8, 11.5], "range": [0.9, 0.8, 0.6]}, "unbound_at_this_structure_or_too_weakly_bound_for_a_rate_in": ["RPBE"]}, "in_rev-vdW-DF2": {"bonded": "no bond to the slab", "bonds_to_the_slab_Å": "none, and the nearest contact is 3.10 Å", "own_bonds_Å": {"Ru1–C2": 2.19, "Ru1–C4": 2.19, "C2–C4": 1.44, "Ru1–C6": 2.19, "C4–C6": 1.44, "Ru1–C8": 2.19, "C6–C8": 1.44, "Ru1–C10": 2.19, "C2–C10": 1.44, "C8–C10": 1.44, "Ru1–C12": 2.19, "Ru1–C14": 2.18, "C12–C14": 1.43, "Ru1–C16": 2.18, "C14–C16": 1.43, "Ru1–C18": 2.19, "C16–C18": 1.43, "Ru1–C20": 2.19, "C12–C20": 1.43, "C18–C20": 1.43}, "bader_charge_e": -0.08, "bader_charges_e": {"Ru1": 0.61, "C2": -0.13, "C4": -0.13, "C6": -0.14, "C8": -0.14, "C10": -0.13, "C12": -0.1, "C14": -0.1, "C16": -0.1, "C18": -0.1, "C20": -0.1}, "work_function_eV": {"clean": 3.39, "with_it": 3.08}, "largest_move_of_a_slab_atom_Å": 0.02, "wavenumbers_cm-1": "9 16 34 38 41 44 51 153 154 325 381 382 382 443 443 564 567 581 581 786 786 792 792 795 804 820 820 823 824 852 856 872 872 975 977 989 990 1028 1032 1040 1041 1084 1099 1231 1238 1324 1326 1350 1350 1384 1384 1397 1398 3110 3117 3126 3128 3131 3133 3139 3146 3146 3156", "structure_Å": "Ru1 0.00 0.00 4.96; C2 0.70 -1.08 3.19; H3 1.30 -1.99 3.22; C4 -0.73 -1.01 3.17; H5 -1.41 -1.86 3.17; C6 -1.11 0.37 3.12; H7 -2.13 0.76 3.09; C8 0.09 1.16 3.11; H9 0.14 2.25 3.09; C10 1.21 0.26 3.16; H11 2.26 0.55 3.16; C12 1.14 0.38 6.78; H13 2.19 0.67 6.80; C14 0.64 -0.96 6.81; H15 1.23 -1.87 6.86; C16 -0.80 -0.89 6.79; H17 -1.48 -1.74 6.81; C18 -1.17 0.49 6.74; H19 -2.19 0.88 6.71; C20 0.03 1.28 6.73; H21 0.08 2.36 6.70"}, "run_times": ["a search for a fragment's poses with the learned potential PET-MAD (147 atoms): 1,067 s on 16 vCPUs (AMD EPYC).", "relaxations with a learned potential, and not DFT (147 atoms): 37 s on one shared H100.", "rev-vdW-DF2 relaxation of a slab, 5 runs (126 to 147 atoms): 84 to 717 s each on 16 vCPUs (AMD EPYC).", "rev-vdW-DF2 single point on a slab, with a search for lower electronic states, 3 runs (126 to 147 atoms): 59 to 556 s each on 16 vCPUs (AMD EPYC).", "r²SCAN+rVV10 single point on a slab, with a search for lower electronic states, 2 runs (126 to 147 atoms): 273 to 286 s each on 16 vCPUs (AMD EPYC).", "optB88-vdW single point on a slab, with a search for lower electronic states, 2 runs (126 to 147 atoms): 100 to 137 s each on 16 vCPUs (AMD EPYC).", "RPBE single point on a slab, with a search for lower electronic states, 2 runs (126 to 147 atoms): 68 to 96 s each on 16 vCPUs (AMD EPYC).", "rev-vdW-DF2 force constants of an adsorbate by finite differences in the DFT code, 4 runs (147 atoms): 988 to 1,855 s each on 16 vCPUs (AMD EPYC)."]}